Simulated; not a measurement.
{"formula": "YIr2Ga2", "space_group": "P4/nmm", "property": "optical response and colour of a metal", "method": {"name": "r²SCAN", "program": "dft", "known_error": "In our tests on 21 metals, its reflectance near 633 nm missed the measured one by 4 percentage points in the median, but by 19 to 28 in copper, TiN and AuAl₂, and in an earlier test by 38 in VN."}, "notes": ["The spectrum is that of independent particles, without local fields or spin–orbit coupling. The free electrons' damping isn't calculated, but taken as 0.1 eV. The transitions between bands are smeared by 0.1 eV, and their lifetimes, which would smooth peaks and dips, are left out.", "A reflectance is a flat surface's at normal incidence, and the colour is that of its mirror reflection in daylight. They and ε are means over polarisations. The film is free-standing and has that mean ε, and the sunlight is AM1.5G. The sphere is far smaller than the wavelength, and a value for a range is a mean over photon energy.", "The lowest plasmon is taken as the first energy at which ε₁ rises through zero with an ε₂ under 2, or under 5 if that zero is sharp. The strongest peak of energy loss can lie far higher. Over 8 eV ε₁ often grazes zero, so the plasmon can be many eV wide, and another zero could have counted. Its energy hasn't been tested against measurement."], "structure": {"origin_choice": 2, "cell": {"a": 4.22, "c": 10.078}, "sites": [["Y", "2c", 0.25, 0.25, 0.2342], ["Ir", "2a", 0.75, 0.25, 0], ["Ir", "2c", 0.25, 0.25, 0.6313], ["Ga", "2b", 0.75, 0.25, 0.5], ["Ga", "2c", 0.25, 0.25, 0.8723]], "relaxed_in": "r²SCAN", "starting_structure": "a calculated one from the Open Quantum Materials Database"}, "values": {"unscreened_plasma_energy_of_free_electrons_eV": 4.29, "least_unscreened_plasma_energy_over_polarisations_eV": 3.42, "polarisation_of_plasmon_and_onset": "across c", "lowest_plasmon_eV": 14.68, "interband_onset_eV": null, "reflectance_percent": {"450 nm": 55, "550 nm": 55, "633 nm": 56, "650 nm": 57}, "permittivity_at_633_nm": {"ε1": -0.32, "ε2": 24}, "interband_ε2": {"0.5 eV": 49, "0.75 eV": 36, "1 eV": 29, "1.25 eV": 17, "1.5 eV": 23, "2 eV": 23, "3 eV": 14, "5 eV": 6.7}, "plasmonic_quality_−ε1/ε2_at_633_nm": 0.01, "colour_CIELAB": {"L*": 79, "a*": 2, "b*": 0, "C*": 2}, "sunlight_absorbed_by_an_opaque_piece_percent": 42, "daylight_through_a_10_nm_film_percent": 22, "width_of_hyperbolic_range_eV": 0.0, "absorption_of_a_small_sphere_in_water_um2_per_um3": {"400 to 700 nm": 14, "700 to 1350 nm": 5.5}, "mean_interband_ε2_from_800_to_2500_nm": 29}, "ground_state": {"method": "r²SCAN", "program": "dft", "energy_above_hull_meV_per_atom": 5, "magnetic_order": "none"}, "notes_on_the_results": {"notes": ["The free electrons' plasma energy is 4.29 eV (4.7 across c and 3.4 along c). The plasmon is given for light polarised across c, where the crystal conducts best. That polarisation's ε₁ first rises through zero at 1.10 eV, but with an ε₂ of 16 that is too damped to count as a plasmon. The lowest zero that is sharp, or has little loss, is the plasmon at 14.68 eV.", "Up to 8 eV, the mean ε₂ of the transitions between bands has a local peak of 27 at 1.7 eV. For light polarised across c, the ε₂ of the transitions between bands is already over 1 at 0.3 eV, the lowest energy that is looked at, so no onset is given. A clear window, in which it stays under 1 just above the plasmon, is looked for only where the plasmon lies under 5 eV.", "At 633 nm, depending on the polarisation, it reflects 58% across c and 54% along c, a contrast of 3 points by the unrounded values.", "The absorption of a small sphere of it in water has no strong, clear peak between 0.5 and 5 eV, but rises to 54 μm² per μm³ by 5 eV. The sphere's plasmon needs ε₁ near −3.5 and a small ε₂.", "From 5.50 eV to 6.17 eV, ε₁ is negative for one polarisation and positive for another, and that is the widest of several such stretches. But to count as hyperbolic it has to be larger in size than ε₂ in both, and no such range is 0.05 eV wide. Within that stretch it comes nearest at 5.90 eV, where ε is 0.85 + 6.9i across c and −0.98 + 8.0i along c."]}, "run_times": {"this_property": ["r²SCAN single point with independent-particle optics (10 atoms, 300 k-points, 75-point k-mesh for the optics, 159 bands, k·p interpolation between the k-points): 78 s on 4 vCPUs (AMD EPYC)."]}}